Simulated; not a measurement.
{"formula": "RbKRe2O8", "space_group": "C2/m", "property": "spin–orbit splittings at the band edges", "method": {"name": "r²SCAN with spin–orbit coupling", "program": "dft", "known_error": "In our tests on 11 semiconductors with no atom heavier than tellurium, r²SCAN's split-off energies were typically 5% under the measured ones (in Carrier and Wei, arXiv:cond-mat/0403409), while its gaps are usually too narrow, and its spin splittings have had only one test against measurement (Sakano et al., arXiv:1205.3005)."}, "notes": ["The bands, and so the gap, were made self-consistent with spin–orbit coupling, with no atom moved.", "The crystal has an inversion, which with time reversal keeps every level twofold, so no band's spins are split.", "Coordinates of k are in the reciprocal axes of the conventional cell.", "The remaining notes are on the crystal's structure and ground state.", "The gap in r²SCAN is typically 20 to 30% too narrow, by our tests."], "structure": {"cell": {"a": 10.998, "b": 6.044, "c": 7.246, "beta": 112.05}, "sites": [["Rb", "2a", 0, 0, 0], ["K", "2d", 0, 0.5, 0.5], ["Re", "4i", 0.2191, 0, 0.6982], ["O", "4i", 0.1553, 0, 0.4398], ["O", "4i", 0.3885, 0, 0.7848], ["O", "8j", 0.1628, 0.2311, 0.7818]], "relaxed_in": "r²SCAN", "starting_structure": "a calculated one from the Alexandria database"}, "values": {"r²SCAN_gap_without_the_coupling_eV": 4.82, "r²SCAN_gap_with_the_coupling_eV": 4.8, "valence_top_at": "zone-boundary point k = (1, 0, −0.5)", "conduction_bottom_at": "zone-boundary point k = (0, 0, 0.5)", "valence_spin_splitting_meV": 0, "valence_spin_splitting_coefficient_α_eV_Å": 0, "conduction_spin_splitting_meV": 0, "conduction_spin_splitting_coefficient_α_eV_Å": 0}, "ground_state": {"method": "r²SCAN", "program": "dft", "energy_above_hull_meV_per_atom": 42, "magnetic_order": "none"}, "notes_on_the_results": {"notes": ["Without the coupling, neither edge is a threefold level that lies clear of the other bands, so no split-off energy is given."]}, "run_times": {"this_property": ["r²SCAN+SOC single point with band energies (12 atoms, 48 k-points, with a search for the band edges over many further k-points): 10 s on 16 vCPUs (Intel Xeon)."]}}